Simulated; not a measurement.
{"property": "adsorption energy", "adsorbate": "HF", "adsorbate_name": "hydrogen fluoride", "adsorbate_formula": "HF", "surface": "Mo(110), with half a layer of O in threefold hollows (2×1)", "series": ["Adsorption of the hydrides of C, N, O and F on Mo(110), with half a layer of O in threefold hollows (2×1), changing the element", "Adsorption of the hydrogen halides on Mo(110), with half a layer of O in threefold hollows (2×1), changing the halogen", "Adsorption of fluorinating gases on Mo(110), with half a layer of O in threefold hollows (2×1), changing the gas", "Adsorption of HF on metals with adsorbed O, changing the metal, with its usual cover of O", "Adsorption of HF on the metals, nitrides and oxides that meet in selective deposition, changing the surface"], "definition": "The energy of the slab with one adsorbate, less those of the relaxed clean slab and the free adsorbate, so that a negative one means binding. It has no zero-point, thermal or spin–orbit term.", "method": "Plane-wave PAW DFT, with a dipole correction and Gaussian smearing of 0.2 eV, extrapolated to none. r²SCAN+rVV10 relaxed the slabs at a cutoff of 570 eV with a Γ-centred 3×3 mesh. rev-vdW-DF2, vdW-DF2 and RPBE each relaxed the lowest structure and its references again, with no search of its own (so a looser form may be lower in it) and with the slab scaled to its own lattice, at 510 eV (570 for vdW-DF2). The free adsorbate is in a box, at Γ with 0.01 eV of smearing. The DFT code's cutoffs are the middle of a smooth edge, and its single points have its search for lower electronic states. The slab's runs have no spin.", "slab": "The slab was cut from the bulk crystal, with 4 atomic layers. The lowest 2 are held at the bulk's places. Its cell has 64 Mo and 8 O, and one adsorbate on one side, which is 0.89 per nm².", "search": "The learned potential PET-MAD with D3 and another learned potential proposed poses from 208 starts and 24 further moves. DFT took a few steps in 12 trials, and went on to relax 6. The search was for the whole molecule, and didn't look for its reactions, whose products may lie much lower. Starts were put in contact, so a barrier may lie between the gas and a structure here.", "known_errors": "This sort of face wasn't checked against measurements. On others r²SCAN+rVV10 mostly bound small adsorbates too strongly, with mean errors of 23% for atoms, radicals and CO on bare metals, 31% for other molecules there and 41% on bare conducting compounds. Against the RPA on its own structures, on Cu, Ru, Mo and TiN, r²SCAN+rVV10 bound molecules more strongly by 0.42 eV on average (44%, in 38 cases), and atoms and radicals by 0.45 eV (12%, in 17). rev-vdW-DF2 did so by 21% and 13%. In 70 random cases, two searches that were at least as thorough as this one differed by over 0.05 eV in five (by up to 1.2 eV, or about 50%), and in a sixth only one of them found a minimum with the molecule whole. So a lower structure is missed in a few per cent or more. In 25 cases, 1.3 to 2 times the area moved the energy by 0.02 eV on average (1%), and 0.19 at most. On ten metallic faces two more held layers moved CO's and O's energies by 0.06 eV on average (2%), and by 0.13 at most.", "notes": ["The pattern of O is borrowed from W(110)."], "adsorption_energy_eV": {"r²SCAN+rVV10": -0.51, "rev-vdW-DF2": -0.4, "vdW-DF2": -0.36, "RPBE": -0.16}, "agreement": "The 4 functionals agree on the sign. They span 0.35 eV, or 69% of r²SCAN+rVV10's value.", "lower_product_from_another_start": {"about": "So in r²SCAN+rVV10 the whole adsorbate is at best metastable. The barrier to this wasn't calculated and may be high, and other products may lie lower.", "binding": "It is split into F (bonded to the surface's Mo) and H (bonded to the surface's Mo). Within the adsorbate 1 F–H bond opened. Within the slab 2 Mo–O bonds opened and 2 Mo–O bonds formed.", "energy_from_the_same_zero_eV": {"r²SCAN+rVV10": -1.61, "rev-vdW-DF2": -1.35, "vdW-DF2": -1.18, "RPBE": -0.86}}, "in_r²SCAN+rVV10": {"geometry": {"about": "A bond here is a distance within 0.4 Å of the sum of two covalent radii, or 0.3 Å with H.", "binding": "Its F is bonded to 1 Mo of the surface. It donates 1 hydrogen bond.", "bonds_to_the_surface": {"adsorbate F to surface Mo (which had 1 O among its neighbours)": {"ang": [2.39], "bond_index_ICOBI": [0.15]}}, "hydrogen_bonds_ang": [{"adsorbate F–H···O": 1.53}], "height_of_its_lowest_F_over_the_outermost_O_ang": 1.24, "its_most_changed_bonds_free_and_adsorbed_ang": {"F–H": [[0.921, 0.983]]}, "largest_move_in_the_slab_but_for_H_ang": {"O": 0.12}, "shortest_distance_to_its_periodic_images_ang": 10.07}, "parts_of_the_energy_eV": {"straining_the_slab": 0.1, "straining_the_adsorbate": 0.1, "joining_the_two_in_those_shapes": -0.71}, "rVV10's_term_within_the_whole_eV": -0.11, "bader_charges_e": {"net_on_the_adsorbate's_atoms": -0.03, "at_its_closest_bonds_before_and_after": {"adsorbate F": [-0.72, -0.76], "surface Mo (which had 1 O among its neighbours)": [0.37, 0.42]}}, "dipole_of_the_free_adsorbate_debye": 1.79, "work_function_clean_and_covered_eV": [5.17, 5.13], "d_band_centre_of_the_clean_site_from_the_fermi_level_eV": {"Mo": -0.37}, "vibrations": {"about": "Harmonic and unscaled. The slab is fixed but for atoms bonded to the adsorbate (unless 6.5 or more times as heavy as their partner), so some modes are partly the slab's. The zero-point change is with all of it fixed. The adsorbed list has only modes with over 12% of their kinetic energy on the adsorbate. Modes against the surface are rough, and those under 100 cm⁻¹ aren't listed.", "free_per_cm": [4092], "adsorbed_per_cm": [2858, 915, 821, 219, 210, 168, 136], "change_of_zero_point_energy_on_adsorption_eV": 0.06}, "other_relaxed_structures": [{"binding": "Its F is near enough to the surface's Mo for a long or partial bond. It donates 1 hydrogen bond.", "closest_bonds": ["adsorbate F to surface Mo (which had 2 O among its neighbours), 2.64 Å"], "energy_from_the_same_zero_eV": -0.41}], "structure": {"about": "In Å, from the slab's nearest atom, with z along the outward normal.", "cell_ang": [[10.891, 0.0, 0.0], [-3.63, 10.268, 0.0], [0.0, 0.0, 25.0]], "adsorbate": ["F -1.76 -1.05 1.19", "H -0.92 -0.54 1.09"], "nearest_atoms_of_the_slab": ["O 0.00 0.00 0.00", "Mo -1.54 -0.91 -1.19", "O 0.80 -2.61 -0.05", "Mo 1.35 -0.99 -1.17", "O -1.00 2.52 -0.06", "Mo -4.12 -0.99 -1.18", "Mo 0.44 1.59 -1.18", "O -4.64 -2.61 -0.06", "Mo -2.41 1.69 -1.25", "Mo -0.60 -3.46 -1.24", "Mo -3.21 -3.56 -1.17"]}}, "as_the_other_functionals_relaxed_it": {"rev-vdW-DF2": {"lattice_longer_by_percent": 0.1, "bond_from_its_F_to_Mo_ang": 2.44}, "vdW-DF2": {"lattice_longer_by_percent": 2.7, "binding": "Its F is near enough to the surface's Mo for a long or partial bond. It donates 1 hydrogen bond.", "distance_from_its_F_to_Mo_ang": 2.75}, "RPBE": {"lattice_longer_by_percent": 1.0, "binding": "No atom of it is within bonding distance of the surface. It donates 1 hydrogen bond.", "distance_from_its_H_to_Mo_ang": 3.39}}, "orbital_levels_from_the_vacuum_eV": {"about": "An empty level within 1.2 eV of the vacuum is left out.", "r²SCAN+rVV10": {"free_adsorbate": {"highest_filled": -10.07}}}, "runs_below": "They are those on the slab with its adsorbate, and any that ran out of memory. The references' had like inputs, and are left out with their warnings. The first steps were stopped after six on purpose, which the DFT code can call a failure.", "run_times": ["relaxations with a learned potential, and not DFT (74 atoms): 14 s on one shared H100.", "search for poses with the learned potential PET-MAD-S 1.6.0 and D3 (74 atoms): 593 s on 16 vCPUs (AMD EPYC).", "r²SCAN+rVV10 first steps from several poses in the DFT code, 4 runs (74 atoms): 677 to 1,978 s each on 8 vCPUs (AMD EPYC).", "r²SCAN+rVV10 relaxation, 4 runs (74 atoms): 346 to 739 s each on 8 vCPUs (AMD EPYC).", "r²SCAN+rVV10 forces at displaced structures, for vibrations, in the DFT code (74 atoms): 2,312 s on 8 vCPUs (AMD EPYC).", "run in the DFT code that needed more memory, 2 runs: 453 to 525 s each on 8 vCPUs (AMD EPYC).", "r²SCAN+rVV10 single point (74 atoms): 374 s on 16 vCPUs (AMD EPYC).", "r²SCAN+rVV10 single point, 2 runs (74 atoms): 318 to 388 s each on 8 vCPUs (AMD EPYC).", "rev-vdW-DF2 relaxation, 2 runs (74 atoms): 270 to 275 s each on 8 vCPUs (AMD EPYC).", "rev-vdW-DF2 single point, 2 runs (74 atoms): 128 s each on 8 vCPUs (AMD EPYC).", "vdW-DF2 relaxation, 2 runs (74 atoms): 222 to 512 s each on 8 vCPUs (AMD EPYC).", "vdW-DF2 single point, 2 runs (74 atoms): 127 to 155 s each on 8 vCPUs (AMD EPYC).", "RPBE relaxation, 2 runs (74 atoms): 208 to 993 s each on 8 vCPUs (AMD EPYC).", "RPBE single point, 2 runs (74 atoms): 123 to 139 s each on 8 vCPUs (AMD EPYC)."]}